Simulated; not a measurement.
{"material": "amorphous SiO₂/largely crystalline HfO₂ with an oxide layer of V", "family": "dipole layers between amorphous silica and largely crystalline hafnia", "design": {"dopant": "V", "codopant": null, "share": 50}, "added_cations_1e14_per_cm2": {"V": 7.26}, "method": "Learned potentials made this structure. NEP89 quenched the two films, and PET-MAD relaxed them, and then, with every mass set to 25 u, melted the middle of the stack at 5000 K, held it at 3200 K for 4.5 ps, cooled it to 1400 K in 9 ps and then to 100 K, and relaxed it. r²SCAN at 500 eV (PAW, Γ point, dipole correction) then relaxed it for up to 12 steps, towards 0.12 eV/Å. Atoms tagged 0 stayed where the potentials put them, and those tagged 2 moved as one body. The undoped stacks' and crystalline oxides' values were calculated beforehand in the DFT code, with the same PAW files. A threshold shift is the vacuum step of a blank, which is the same stack with a layer of HfO₂, less this stack's.", "check_against_measurements": "This method missed its check: for six elements, differences between mean shifts were 0.32 V off, where 0.25 was allowed and predicting no change gives 0.44. That supports a large change's direction, and not its size. The other quantities are unchecked. No measured shift was compared for V.", "limits": "There is no silicon channel, gate metal or fixed charge, and the layer was put at the interface by hand. The potentials have no explicit long-range electrostatics. PET-MAD's energies favour large dipoles more than r²SCAN's do, so it probably exaggerates differences between layers. The slab's free faces can set its gap. The melt's height is fixed by an assumed volume for each oxide, which the added thickness mostly repeats.", "note": "This is one small glass. Its step scatters from glass to glass by 0.6 to 1.2 V, depending on the layer, so only the mean of many is a prediction. A state's shares are as the DFT code divides it among the atoms, and another division would give other shares.", "zero_of_the_shifts": "The blank only adds HfO₂ to HfO₂, which should shift nothing, yet its vacuum step lies 0.26 ± 0.05 V from that of the stack with no layer, for an unknown cause. So the zero of these shifts is unsure by about that much, and those from the blank were mostly more negative than the measured ones.", "threshold_shift_of_all_cells_V": {"mean": -0.254, "standard_error": 0.067, "cells": 125, "mean_from_the_stack_with_no_layer": 0.003}, "r2SCAN": {"vacuum_step_hafnia_less_silica_eV": -1.394, "slab_gap_eV": 1.659, "highest_filled_state_shares": {"O": 0.95, "Si": 0.0, "Hf": 0.04, "V": 0.01}, "lowest_empty_state_shares": {"O": 0.23, "Si": 0.0, "Hf": 0.02, "V": 0.75}, "threshold_shift_V": -0.19, "largest_force_left_eV_per_angstrom": 0.087, "dopants": {"V": {"effective_coordination_number": 4.0, "oxygen_bond_angstrom": 1.734, "share_of_its_oxygens_on_Si": 0.07, "share_of_its_oxygens_on_Hf": 0.66}}, "Si_O_Si_bridges": 46, "oxygens_on_one_Si": 4, "O_O_bonds": 0}, "structure_from_the_learned_potentials": {"cell_angstrom": [10.5, 10.5, 30.0], "elements": "O O Si O O O O Si O O O Si O O O Si O Si Si O O O O O O O Si O Si Si O O O Si O O Si O Si O Si O O O O Si O O Si O Si O O O O Si O O Si O O Si Si O O Si Si O Si Si O O O Hf O Hf O Hf Hf Hf Hf Hf O O O O O Hf O O O O O O O Hf O Hf O Hf O Hf O O Hf O Hf O Hf O O O Hf O O O O Hf O O O O O Hf O Hf Hf O O O Hf O Hf O O O O Hf O Hf O O O O O V O O O V O O O O O O O V O O V O O V V O V O O O O V", "tags": "0111011001111001111101001101100101010000011001100000110001111011000011011112221212222212111212112221222111221211112221221212112112111111222221211111111111111111111111111111", "positions_angstrom": [[8.967, 6.445, 8.31], [9.761, 9.899, 12.655], [1.358, 2.39, 14.098], [4.865, 6.708, 9.926], [9.405, 0.626, 8.196], [4.865, 4.664, 15.904], [9.225, 4.903, 10.42], [9.169, 3.607, 6.442], [5.308, 5.463, 5.483], [5.849, 2.987, 13.53], [7.403, 8.84, 12.523], [7.301, 7.326, 11.932], [3.509, 7.82, 11.82], [7.286, 8.563, 8.074], [1.901, 3.538, 7.723], [0.59, 0.127, 12.076], [8.257, 0.005, 10.584], [2.055, 4.374, 9.105], [9.56, 10.364, 9.607], [2.818, 9.468, 9.808], [4.008, 9.13, 7.563], [3.677, 4.618, 9.149], [6.119, 5.39, 7.915], [0.86, 5.498, 8.984], [4.469, 10.389, 11.552], [7.629, 1.0, 12.955], [3.455, 10.267, 8.559], [8.107, 3.549, 12.294], [3.213, 9.342, 11.376], [6.698, 5.622, 6.364], [3.082, 10.198, 5.401], [0.319, 0.408, 10.484], [2.336, 0.606, 7.735], [8.222, 10.191, 12.195], [7.866, 4.524, 6.016], [0.782, 1.475, 12.915], [9.377, 0.523, 6.57], [7.292, 7.122, 6.008], [1.704, 3.716, 6.121], [3.676, 7.601, 5.268], [1.979, 0.696, 6.14], [1.928, 9.759, 12.254], [5.835, 6.728, 12.271], [3.804, 6.419, 7.447], [4.608, 0.813, 9.081], [2.924, 3.687, 11.769], [6.203, 1.964, 11.056], [8.884, 2.026, 6.117], [8.414, 7.812, 8.985], [9.402, 3.874, 8.027], [4.685, 5.792, 8.638], [0.396, 0.261, 5.992], [1.781, 3.78, 10.599], [2.369, 3.424, 13.301], [2.661, 4.949, 5.558], [9.754, 5.168, 8.932], [0.123, 4.007, 5.759], [0.136, 3.266, 14.748], [6.965, 2.412, 12.447], [3.736, 5.119, 11.865], [7.642, 7.448, 10.355], [7.172, 8.71, 6.44], [9.058, 4.876, 12.03], [3.734, 2.379, 11.264], [8.358, 9.813, 6.071], [4.127, 9.036, 5.946], [3.829, 6.07, 5.865], [2.122, 2.226, 5.564], [4.445, 6.542, 11.495], [4.774, 1.271, 10.699], [5.762, 9.239, 5.774], [9.69, 8.778, 9.255], [7.226, 1.481, 20.736], [7.821, 3.042, 19.602], [9.632, 2.079, 19.956], [3.856, 9.387, 23.198], [0.355, 5.506, 24.678], [2.103, 1.551, 24.301], [0.157, 8.498, 19.102], [7.352, 4.143, 23.208], [5.378, 5.996, 20.641], [2.105, 6.803, 24.306], [9.094, 5.553, 22.726], [7.356, 7.951, 24.732], [9.092, 0.302, 22.714], [0.354, 7.949, 24.728], [3.869, 9.769, 21.16], [0.354, 4.14, 23.203], [7.356, 9.467, 21.029], [0.307, 9.893, 20.913], [7.256, 6.925, 20.535], [5.607, 8.273, 22.917], [3.504, 10.146, 18.54], [2.103, 5.552, 22.722], [0.089, 7.161, 20.82], [3.325, 5.335, 17.41], [7.352, 2.698, 24.73], [7.354, 9.389, 23.198], [9.101, 3.027, 22.914], [9.13, 5.743, 20.557], [9.103, 8.273, 22.914], [0.353, 9.388, 23.199], [7.349, 0.256, 24.672], [5.955, 3.122, 18.812], [0.574, 5.386, 14.674], [0.328, 4.533, 21.081], [9.1, 1.552, 24.3], [5.602, 3.026, 22.916], [2.238, 0.032, 20.237], [5.606, 5.555, 22.724], [1.872, 5.339, 19.038], [2.155, 5.225, 15.833], [0.817, 3.405, 19.397], [0.499, 7.405, 14.471], [3.856, 0.253, 24.671], [2.106, 3.023, 22.911], [0.354, 2.696, 24.723], [8.981, 0.367, 20.665], [5.601, 0.303, 22.712], [3.855, 7.948, 24.728], [7.431, 4.429, 21.019], [2.104, 8.273, 22.914], [6.589, 7.808, 14.95], [5.606, 6.802, 24.31], [0.516, 7.732, 17.265], [9.426, 3.352, 16.413], [5.602, 1.549, 24.301], [6.246, 0.414, 18.506], [4.114, 4.243, 21.008], [0.346, 0.256, 24.671], [5.612, 0.046, 20.52], [9.02, 7.163, 19.002], [1.997, 6.455, 20.718], [8.046, 2.232, 17.624], [3.848, 7.002, 21.128], [0.847, 10.484, 18.257], [7.351, 5.506, 24.688], [9.103, 6.803, 24.31], [3.851, 2.695, 24.73], [3.854, 4.14, 23.205], [2.101, 0.3, 22.718], [8.783, 9.574, 19.047], [3.854, 5.505, 24.68], [9.711, 5.237, 16.056], [7.119, 7.811, 17.64], [6.673, 1.23, 17.129], [3.551, 7.366, 17.56], [2.012, 8.313, 19.748], [1.761, 1.935, 20.209], [7.093, 8.732, 16.102], [3.227, 3.352, 18.298], [1.067, 9.799, 15.696], [5.576, 8.57, 19.401], [10.458, 4.928, 12.79], [9.262, 4.414, 18.964], [8.302, 6.23, 12.55], [7.457, 3.694, 15.588], [4.404, 3.237, 19.526], [4.86, 5.384, 18.857], [8.9, 8.747, 15.828], [0.815, 0.885, 16.675], [7.225, 0.146, 15.974], [5.387, 2.071, 16.257], [5.835, 3.462, 15.267], [0.101, 8.41, 15.767], [1.954, 1.635, 15.42], [4.381, 8.79, 18.022], [5.241, 9.246, 16.668], [9.822, 1.106, 16.075], [4.368, 1.668, 20.212], [0.542, 2.714, 17.508], [7.585, 8.192, 19.277]]}, "structure_after_r2SCAN": {"cell_angstrom": [10.5, 10.5, 30.0], "elements": "O O Si O O O O Si O O O Si O O O Si O Si Si O O O O O O O Si O Si Si O O O Si O O Si O Si O Si O O O O Si O O Si O Si O O O O Si O O Si O O Si Si O O Si Si O Si Si O O O Hf O Hf O Hf Hf Hf Hf Hf O O O O O Hf O O O O O O O Hf O Hf O Hf O Hf O O Hf O Hf O Hf O O O Hf O O O O Hf O O O O O Hf O Hf Hf O O O Hf O Hf O O O O Hf O Hf O O O O O V O O O V O O O O O O O V O O V O O V V O V O O O O V", "tags": "0111011001111001111101001101100101010000011001100000110001111011000011011112221212222212111212112221222111221211112221221212112112111111222221211111111111111111111111111111", "positions_angstrom": [[8.967, 6.445, 8.31], [9.864, 9.861, 12.634], [1.525, 2.254, 13.995], [4.898, 6.707, 9.92], [9.405, 0.626, 8.196], [5.239, 4.454, 15.804], [9.226, 4.886, 10.396], [9.169, 3.607, 6.442], [5.308, 5.463, 5.483], [6.025, 2.95, 13.434], [7.514, 8.773, 12.552], [7.391, 7.261, 11.948], [3.621, 7.825, 11.847], [7.286, 8.563, 8.074], [1.901, 3.538, 7.723], [0.672, 0.081, 12.005], [8.325, -0.049, 10.587], [2.055, 4.377, 9.093], [9.601, 10.331, 9.577], [2.869, 9.446, 9.819], [4.008, 9.13, 7.563], [3.678, 4.623, 9.148], [6.119, 5.39, 7.915], [0.86, 5.498, 8.984], [4.532, 10.392, 11.55], [7.712, 0.935, 12.925], [3.455, 10.267, 8.559], [8.24, 3.442, 12.198], [3.294, 9.329, 11.38], [6.698, 5.622, 6.364], [3.082, 10.198, 5.401], [0.389, 0.341, 10.42], [2.336, 0.606, 7.735], [8.318, 10.122, 12.191], [7.866, 4.524, 6.016], [0.892, 1.475, 12.753], [9.377, 0.523, 6.57], [7.292, 7.122, 6.008], [1.704, 3.716, 6.121], [3.676, 7.601, 5.268], [1.979, 0.696, 6.14], [1.997, 9.717, 12.247], [5.919, 6.663, 12.26], [3.804, 6.419, 7.447], [4.608, 0.813, 9.081], [2.996, 3.69, 11.71], [6.294, 1.904, 10.982], [8.884, 2.026, 6.117], [8.414, 7.812, 8.985], [9.402, 3.874, 8.027], [4.685, 5.792, 8.638], [0.396, 0.261, 5.992], [1.825, 3.745, 10.576], [2.428, 3.441, 13.249], [2.661, 4.949, 5.558], [9.754, 5.168, 8.932], [0.123, 4.007, 5.759], [0.335, 3.087, 14.726], [7.097, 2.327, 12.344], [3.77, 5.132, 11.85], [7.68, 7.441, 10.368], [7.172, 8.71, 6.44], [9.138, 4.8, 11.995], [3.838, 2.395, 11.253], [8.358, 9.813, 6.071], [4.127, 9.036, 5.946], [3.829, 6.07, 5.865], [2.122, 2.226, 5.564], [4.521, 6.537, 11.493], [4.835, 1.254, 10.676], [5.762, 9.239, 5.774], [9.714, 8.753, 9.21], [7.718, 1.103, 20.455], [8.259, 2.65, 19.311], [10.103, 1.743, 19.656], [4.345, 8.999, 22.897], [0.843, 5.118, 24.377], [2.592, 1.163, 24.0], [0.646, 8.143, 18.819], [7.84, 3.755, 22.907], [5.866, 5.645, 20.374], [2.593, 6.415, 24.005], [9.583, 5.165, 22.425], [7.845, 7.563, 24.432], [9.581, -0.086, 22.414], [0.843, 7.561, 24.428], [4.377, 9.41, 20.864], [0.842, 3.752, 22.902], [7.859, 9.09, 20.714], [0.784, 9.52, 20.645], [7.752, 6.566, 20.278], [6.096, 7.885, 22.616], [4.033, 9.83, 18.269], [2.592, 5.164, 22.422], [0.573, 6.786, 20.562], [3.722, 5.054, 17.204], [7.84, 2.31, 24.43], [7.842, 9.001, 22.897], [9.589, 2.639, 22.613], [9.624, 5.371, 20.255], [9.592, 7.885, 22.613], [0.841, 9.0, 22.899], [7.837, -0.132, 24.371], [6.41, 2.825, 18.514], [0.996, 5.157, 14.449], [0.742, 4.11, 20.766], [9.588, 1.164, 23.999], [6.091, 2.638, 22.616], [2.726, -0.362, 19.96], [6.094, 5.167, 22.424], [2.306, 5.027, 18.819], [2.513, 4.892, 15.7], [1.368, 3.004, 19.125], [1.164, 7.158, 14.207], [4.344, -0.135, 24.37], [2.594, 2.635, 22.61], [0.843, 2.308, 24.423], [9.499, 0.02, 20.366], [6.09, -0.085, 22.412], [4.343, 7.56, 24.428], [7.934, 4.057, 20.713], [2.593, 7.885, 22.613], [7.146, 7.294, 14.764], [6.094, 6.414, 24.01], [1.098, 7.434, 17.005], [9.767, 3.451, 16.426], [6.09, 1.161, 24.0], [6.733, 0.1, 18.198], [4.587, 3.89, 20.739], [0.834, -0.132, 24.37], [6.098, -0.302, 20.211], [9.518, 6.81, 18.728], [2.5, 6.145, 20.475], [8.489, 1.91, 17.308], [4.361, 6.672, 20.867], [1.325, 10.125, 18.056], [7.839, 5.118, 24.387], [9.591, 6.415, 24.009], [4.339, 2.307, 24.43], [4.343, 3.752, 22.904], [2.59, -0.088, 22.417], [9.271, 9.221, 18.752], [4.342, 5.117, 24.379], [10.149, 5.257, 15.865], [7.635, 7.453, 17.382], [7.178, 0.856, 16.788], [4.016, 7.06, 17.327], [2.502, 7.975, 19.498], [2.267, 1.549, 19.958], [7.652, 8.313, 15.837], [3.608, 3.017, 18.094], [1.624, 9.508, 15.474], [6.098, 8.242, 19.092], [10.558, 4.795, 12.696], [9.643, 4.085, 18.55], [8.396, 6.15, 12.53], [7.863, 3.632, 15.446], [4.868, 2.909, 19.251], [5.293, 5.03, 18.623], [9.441, 8.385, 15.568], [1.207, 0.598, 16.49], [7.703, -0.261, 15.657], [5.917, 1.796, 15.988], [6.247, 3.309, 15.151], [0.676, 8.126, 15.507], [2.245, 1.418, 15.167], [4.89, 8.469, 17.716], [5.758, 8.863, 16.36], [10.228, 0.588, 15.96], [4.882, 1.345, 19.941], [0.903, 2.405, 17.269], [8.075, 7.847, 19.043]]}, "run_times": ["melt and quench of 2 cells with the learned potential PET-MAD, 64 runs (172 atoms): 2,081 to 5,936 s each on 4 vCPUs (AMD EPYC, Intel Xeon).", "r²SCAN relaxation, 128 runs (172 atoms): 104 to 733 s each on 16 vCPUs (AMD EPYC, Intel Xeon).", "HSE06 single point, 4 runs (172 atoms): 557 to 805 s each on 16 vCPUs (AMD EPYC)."]}